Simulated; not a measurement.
{"formula": "Pt6Bi2P", "space_group": "C2/m", "property": "optical response and colour of a metal", "method": {"name": "r²SCAN", "program": "dft", "known_error": "In our tests on 21 metals, its reflectance near 633 nm missed the measured one by 4 percentage points in the median, but by 19 to 28 in copper, TiN and AuAl₂, and in an earlier test by 38 in VN."}, "notes": ["The spectrum is that of independent particles, without local fields or spin–orbit coupling. The free electrons' damping isn't calculated, but taken as 0.1 eV. The transitions between bands are smeared by 0.1 eV, and their lifetimes, which would smooth peaks and dips, are left out.", "A reflectance is a flat surface's at normal incidence, and the colour is that of its mirror reflection in daylight. They and ε are means over polarisations. The film is free-standing and has that mean ε, and the sunlight is AM1.5G. The sphere is far smaller than the wavelength, and a value for a range is a mean over photon energy.", "The lowest plasmon is taken as the first energy at which ε₁ rises through zero with an ε₂ under 2, or under 5 if that zero is sharp. The strongest peak of energy loss can lie far higher. Over 8 eV ε₁ often grazes zero, so the plasmon can be many eV wide, and another zero could have counted. Its energy hasn't been tested against measurement."], "structure": {"cell": {"a": 9.992, "b": 5.681, "c": 5.958, "beta": 106.8}, "sites": [["Pt", "4i", 0.1194, 0, 0.7078], ["Pt", "8j", 0.1346, 0.2531, 0.2988], ["Bi", "4i", 0.3614, 0, 0.1584], ["P", "2a", 0, 0, 0]], "relaxed_in": "r²SCAN", "starting_structure": "a calculated one from the Alexandria database"}, "values": {"unscreened_plasma_energy_of_free_electrons_eV": 3.96, "least_unscreened_plasma_energy_over_polarisations_eV": 3.38, "polarisation_of_plasmon_and_onset": "in the direction in which the crystal conducts best", "lowest_plasmon_eV": 16.89, "interband_onset_eV": null, "reflectance_percent": {"450 nm": 56, "550 nm": 56, "633 nm": 56, "650 nm": 57}, "permittivity_at_633_nm": {"ε1": 2.2, "ε2": 25}, "interband_ε2": {"0.5 eV": 83, "0.75 eV": 43, "1 eV": 33, "1.25 eV": 33, "1.5 eV": 30, "2 eV": 25, "3 eV": 18, "5 eV": 9.6}, "colour_CIELAB": {"L*": 80, "a*": 0, "b*": 0, "C*": 0}, "sunlight_absorbed_by_an_opaque_piece_percent": 40, "daylight_through_a_10_nm_film_percent": 18, "width_of_hyperbolic_range_eV": 0.0, "absorption_of_a_small_sphere_in_water_um2_per_um3": {"400 to 700 nm": 12, "700 to 1350 nm": 4.4}, "mean_interband_ε2_from_800_to_2500_nm": 40}, "ground_state": {"method": "r²SCAN", "program": "dft", "energy_above_hull_meV_per_atom": 110, "magnetic_order": "none"}, "notes_on_the_results": {"notes": ["The free electrons' plasma energy is 3.96 eV (4.4 perpendicular to the bc plane, 4.0 along b and 3.4 along c). The plasmon is given for light polarised in the direction in which the crystal conducts best. That polarisation's ε₁ first rises through zero at 1.09 eV, but with an ε₂ of 30 that is too damped to count as a plasmon. The lowest zero that is sharp, or has little loss, is the plasmon at 16.89 eV.", "For light polarised in the direction in which the crystal conducts best, the ε₂ of the transitions between bands is already over 1 at 0.3 eV, the lowest energy that is looked at, so no onset is given. A clear window, in which it stays under 1 just above the plasmon, is looked for only where the plasmon lies under 5 eV.", "At 633 nm, by axis, ε is −2.0 + 25i at 47° from c, 1.7 + 25i at 30° from a and 6.9 + 26i along b. Depending on the polarisation, the reflectance runs from 54 to 58%, a contrast of 3 points by the unrounded values.", "The absorption of a small sphere of it in water has no strong, clear peak between 0.5 and 5 eV, but rises to 55 μm² per μm³ by 5 eV. The sphere's plasmon needs ε₁ near −3.5 and a small ε₂.", "From 0.98 eV to 2.87 eV, ε₁ is negative for one polarisation and positive for another, and that is the widest of several such stretches. But to count as hyperbolic it has to be larger in size than ε₂ in both, and no such range is 0.05 eV wide. Within that stretch it comes nearest at 1.80 eV, where ε is −4.3 + 27i nearly perpendicular to the ab plane and 7.8 + 25i along b."]}, "run_times": {"this_property": ["r²SCAN single point with independent-particle optics (9 atoms, 384 k-points, 151 bands, k·p interpolation between the k-points): 3.2 min on 4 vCPUs (AMD EPYC)."]}}